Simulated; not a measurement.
{"formula": "I", "space_group": "Cmce", "property": "sound speeds, the Debye temperature, and rough estimates of the thermal conductivity", "method": {"name": "Christoffel's equation for sound, starting from the crystal as relaxed in r²SCAN+D4", "program": "dft", "run_in": "r²SCAN+D4", "by_quantity": ["Debye temperature, longitudinal speed of sound, transverse speed of sound: r²SCAN+D4, from the elastic constants"], "in_general": "The elastic constants, from strained cells in the ground state's own method, give the speeds and the Debye temperature. Cahill's model gives the conductivity of a glass, and Slack's formula a rough one for the crystal, with no scattering calculated and the anharmonicity guessed from Poisson's ratio. In our test on 51 measured crystals, with r²SCAN's elastic constants, Slack's was typically off by a factor of 2.6, either way. The ground state's own program gives the stresses. Our own scripts fit the elastic constants to them, and apply the published formulas.", "caveats": ["Its strongest bonds join up in one direction at most, so the forces between its chains, molecules, ions or lone atoms set most of its speeds. Vibrations, which are left out, would soften those forces. Cahill's model counts every atom, and so can be too high for a crystal of stiff molecules."]}, "notes": ["Its strongest bonds join up in one direction at most, so the forces between its chains, molecules, ions or lone atoms set most of its speeds. Vibrations, which are left out, would soften those forces. Cahill's model counts every atom, and so can be too high for a crystal of stiff molecules."], "values": {"longitudinal_sound_speed_of_a_polycrystal_in_km/s": 2.1, "shear_sound_speed_of_a_polycrystal_in_km/s": 1.24, "Debye_mean_of_the_sound_speeds_in_km/s": 1.23, "highest_sound_speed_in_any_direction_in_km/s": 3.2, "lowest_sound_speed_in_any_direction_in_km/s": 0.77, "acoustic_impedance_of_a_polycrystal_in_MRayl": 10.5, "Debye_temperature_from_the_elastic_constants_in_K": 105, "least_lattice_thermal_conductivity_at_300_K_by_Cahill's_model_in_W/(m_K)": 0.21, "lattice_thermal_conductivity_at_300_K_by_Slack's_formula_in_W/(m_K)": 1.1}, "structure": {"cell": {"a": 7.514, "b": 4.586, "c": 9.795}, "sites": [["I", "8f", 0, 0.1589, 0.1204]], "relaxed_in": "r²SCAN+D4", "starting_structure": "a measured one from the Crystallography Open Database"}, "notes_on_the_results": {"notes": ["Sound, from the elastic constants by the DFT code's r²SCAN+D4: in a polycrystal 2.10 km/s lengthwise and 1.24 in shear, from a bulk modulus of 11.6 GPa, a shear modulus of 7.7 GPa and a density of 4.99 g/cm³. Its acoustic impedance is 10.5 MRayl.", "The three waves' speeds in km/s are 1.71, 1.07 and 0.77 along a; 2.26, 2.02 and 1.07 along b; 2.80, 2.26 and 0.77 along c. Over all directions they range from 0.77 to 3.20.", "Debye temperature: 105 K, from a mean speed of 1.23 km/s, which is over the single crystal's directions and weights the slowest waves most.", "Cahill's model gives 0.21 W/(m K) at 300 K for the conductivity that its lattice would have as a glass, which is roughly the least that it could have.", "Slack's formula gives 1.1 W/(m K) at 300 K, for 4 atoms in the primitive cell and a Grüneisen parameter of 1.40, which is only guessed from Poisson's ratio, 0.23. No scattering of phonons was calculated.", "A scan of these strained cells with the program dftd4 found no sharp step in D4."]}, "run_times": {"this_calculation": ["r²SCAN+D4 relaxation in a fixed cell for the elastic constants, 7 runs (4 atoms, 147 k-points): from 15 s (1 step) to 49 s (4 steps) on 4 vCPUs (Intel Xeon), summing to 4.2 min.", "dftd4, D4 dispersion coefficients under strain (4 atoms): 1 s on 4 vCPUs (AMD EPYC).", "Together these used 17 vCPU-minutes."]}}